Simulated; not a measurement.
{"formula": "PrOI", "space_group": "P4/nmm", "property": "electric field gradients and quadrupole couplings", "method": {"name": "r²SCAN+rVV10", "program": "our DFT code", "known_error": "In our tests on 74 crystals, 83 quadrupole couplings of various elements lay typically 10% from the measured ones, and within 25% four times in five, though small ones can be far off."}, "notes": ["The gradients are for atoms at rest. Vzz is the tensor's principal value of largest size. A coupling is the size of eQVzz/h, for the isotope's tabulated quadrupole moment Q (Stone, IAEA, INDC(NDS)-0833, 2021).", "Spin–orbit coupling is left out, which can move the gradients at and beside I. In our tests it moved some heavy elements' by next to nothing, and Bi's in Bi₂Se₃ by over half.", "Any hyperfine field from the 4f moments of Pr is left out.", "The remaining notes are on the crystal's structure and ground state.", "Pr is calculated as trivalent, with its 4f electrons held in the core, so their moment and levels are left out. Its PAW file is pslibrary's, regenerated with an added f projector that was set by agreement with VASP.", "Pr's filled 4f level can really lie above the anions' bands, and narrow the gap greatly.", "The gap in r²SCAN+rVV10 is usually too narrow, unless a real 4f level lies inside it.", "With spin–orbit coupling a gap in r²SCAN+rVV10 is usually too narrow, so it needn't be nearer the real one than the gap without.", "The ground state's values with spin–orbit coupling are our DFT code's without it, plus the changes that VASP finds in r²SCAN, since our DFT code can't add it with our PAW files that hold 4f electrons in the core."], "caution": "The crystal's structure or ground state is in some doubt; see the notes after the results.", "structure": {"origin_choice": 2, "cell": {"a": 4.107, "c": 9.202}, "sites": [["Pr", "2c", 0.25, 0.25, 0.1282], ["O", "2a", 0.75, 0.25, 0], ["I", "2c", 0.25, 0.25, 0.668]], "relaxed_in": "r²SCAN+rVV10", "starting_structure": "a measured one from the Crystallography Open Database"}, "values": {"sites": {"Pr": {"Vzz_1e21_V_per_m2": null}, "O": {"Vzz_1e21_V_per_m2": 0.55, "asymmetry": 0.0, "isotope": "17O", "quadrupole_coupling_size_MHz": 0.342, "highest_NQR_line_MHz": 0.103}, "I": {"Vzz_1e21_V_per_m2": -5.57, "asymmetry": 0.0, "Vzz_axis": "along c", "isotope": "127I", "quadrupole_coupling_size_MHz": 92.7, "highest_NQR_line_MHz": 27.8}}}, "ground_state": {"method": "r²SCAN+rVV10", "program": "our DFT code", "energy_above_hull_meV_per_atom": 0, "magnetic_order_without_4f_moments": "none"}, "notes_on_the_results": {"notes": ["In 10²¹ V/m², Vzz comes out as +11.2 (asymmetry 0.00) at Pr. That isn't given as a value, since the 4f electrons are frozen as a round shell, which leaves out their own gradient.", "By Löwdin's projections, I's p orbital along the axis of Vzz holds 1.82 electrons, and the two across it 1.79 each on average. These counts move charge from anions to cations, so they compare only between sites with like neighbours, and to about 0.03 electron. In our tests an imbalance of under 0.2 electron followed the gradient poorly.", "The remaining notes are on the crystal's structure and ground state.", "The ground state's band edges weren't searched for again with spin–orbit coupling, so its gap with that may be too wide."]}, "run_times": {"this_property": ["Our DFT code, r²SCAN+rVV10 single point with electric field gradients (6 atoms, 256 k-points): 10 s on 4 vCPUs (AMD EPYC).", "Our DFT code, r²SCAN+rVV10 single point (6 atoms, 256 k-points): 13 s on 4 vCPUs (AMD EPYC).", "Together these used 92 vCPU-seconds."]}}